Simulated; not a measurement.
{"formula": "NaYMgCl6", "space_group": "P-31c", "property": "band gap", "method": {"name": "HSE06, without phonons or spin–orbit coupling, but for the values that name the coupling", "program": "dft"}, "notes": ["HSE06's band edges were sought on its k-mesh, at points where the ground state's bands lie at or near their edges, and where its own levels pointed to a narrower gap. So a place that symmetry doesn't fix is usually taken from those bands, and is only rough.", "Coordinates of k are in the reciprocal axes of the conventional cell."], "values": {"band_gap_eV": 6.37, "gap_type": "indirect", "valence_top_at": "Γ", "conduction_bottom_at": "near k = (0.67, −0.33, 0.21)", "least_direct_gap_eV": 6.45, "least_direct_gap_at": "Γ", "band_gap_with_spin_orbit_eV": 6.35}, "structure": {"cell": {"a": 6.579, "c": 12.012}, "sites": [["Na", "2b", 0, 0, 0], ["Y", "2c", "1/3", "2/3", 0.25], ["Mg", "2d", "2/3", "1/3", 0.25], ["Cl", "12i", 0.0156, 0.3615, 0.6302]], "relaxed_in": "r²SCAN+rVV10", "starting_structure": "a calculated one from the Alexandria database"}, "ground_state": {"method": "r²SCAN+rVV10", "program": "dft", "energy_above_hull_meV_per_atom": 1, "band_gap_eV": 5.45, "magnetic_order": "none"}, "notes_on_the_results": {"notes": ["The gap with spin–orbit coupling is HSE06's, less the 0.02 eV that the coupling takes from the gap in r²SCAN on this structure."], "on_the_method": {"known_error": "In our tests on 19 halides to which it gave over 6 eV, HSE06 was 2 eV narrower than the measured gap on average."}}, "run_times": {"this_property": ["HSE06 single point with band energies (18 atoms, 18 k-points, bands at 6 k-points): 18 s on 16 vCPUs (AMD EPYC).", "r²SCAN single point, 2 runs (18 atoms): 6 s (32 k-points) and 12 s (108 k-points) on 4 vCPUs.", "r²SCAN single point with band energies (18 atoms, 32 k-points, bands at 31 k-points): 6 s on 16 vCPUs (AMD EPYC).", "r²SCAN single point with band energies (18 atoms, 32 k-points, bands at 18 k-points): 12 s on 4 vCPUs (Intel Xeon).", "r²SCAN+SOC single point with band energies (18 atoms, 32 k-points, with a search for the band edges over many further k-points): 11 s on 16 vCPUs (AMD EPYC).", "Together these used 11 vCPU-minutes.", "Of these, the runs added for a study of the band edges with spin–orbit coupling (methods run: r²SCAN, r²SCAN+SOC) used 6.5 vCPU-minutes.", "A calculation may also rest on runs that weren't added for it."]}}